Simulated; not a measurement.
{"fragment": "CH3", "formula": "CH3", "covered_by": "Cl*, 12 in the cell, or 8.6 a nm²", "face": "Al₃Ta(110)", "about": "Part of a network of reactions for the thermal atomic layer deposition of Al3Ta on itself. The slab was cut from the crystal at rev-vdW-DF2's lattice (a = 3.846, c = 8.550 Å), and is 8.1 Å thick, with its lowest 57% of atoms held and Al outermost. In rev-vdW-DF2 it had the lowest surface energy of 23 endings of 9 low-index faces that aren't polar, each in its smallest cell, at chemical potentials midway between those of the film's equilibria with its two neighbouring solids. In rev-vdW-DF2's tests of this slab with Cl, CO and an adatom, a finer k-mesh than the energies' moved an energy of adsorption by up to 0.01 eV (0.7%), a wider cell (where the site was the same) by 0.01 eV (0.6%), and more held layers by 0.04 eV (2.3%), where the percentages are of those energies' mean size.", "method": "Plane-wave PAW DFT in our DFT code. rev-vdW-DF2 made the structures and vibrations, from starts that learned potentials proposed, and r²SCAN+rVV10, optB88-vdW and RPBE are single points on those structures. optB88-vdW is close kin to rev-vdW-DF2, so their agreement shows little. RPBE has no dispersion, so it binds large fragments too weakly, to the slab and to each other. A star marks what is adsorbed. Energies are electronic, with no zero-point energy unless they say so. PET-MAD ran with D3 dispersion. The slab is Al66Ta18, with its lowest 48 atoms held, in a cell of 1.40 nm² by 25 Å, with a dipole correction. Its k-mesh is 2×2 shifted for structures and 3×3 for energies, which are extrapolated from a Gaussian smearing of 0.2 eV. Each energy had a search for lower electronic states. rev-vdW-DF2's also tested for a magnet, and the other methods have spin only where it found one. In a bond or a structure the slab's atoms are marked (s) and the layer's (l), and z is from the slab's highest atom under the layer alone. Atoms count as bonded within 1.22 times the sum of their covalent radii plus 0.1 Å, and hollows of different stacking aren't told apart. Wavenumbers are with the slab held still, so by the reduced mass the stretch of a bond to one of its atoms is too low, by up to about half where that atom is much the lighter. The layer is held still too, so the stretch of a heavy atom's bond to one of its light atoms can be several times too low. The layer's copies are spectators, and whatever the equation names is added to them. Every structure has that same count, which stay whole on the slab but are arranged anew, and its energy is taken against the layer alone, as its own search arranged it, which needn't be the lowest way. What is added can squeeze the spectators into the rest of a small cell, which can cost more than on a wide face at this coverage. Only a metal atom that is added, bare or in a complex, may bond to spectators, and not if one of its ligands is their like. Any other bond to one counts as another species, and so as another step. Whether such a layer would form, or last at a process's temperature, isn't tested here.", "the_layer_alone_in_rev-vdW-DF2": {"copies_by_their_bonds": {"Cl to 2 Al": 7, "Cl to 2 Al and 1 Ta": 3, "Cl to 1 Al": 2}, "it_rebuilds_the_face": "It moves atoms of the slab by up to about 1.6 Å."}, "known_errors": ["Against 9 binding energies of H, O and small molecules on Ru, Rh and Ir, derived from measurements, the mean absolute error was 0.33 eV (29% of the mean size) in rev-vdW-DF2, 0.49 (43%) in r²SCAN+rVV10, 0.33 (29%) in optB88-vdW and 0.29 (25%) in RPBE. In rev-vdW-DF2, all of them were too strong. RPBE's error is mostly that of NH₃ and two alkanes, which it binds too weakly or not at all. In rev-vdW-DF2, 7 differences between them of over 0.2 eV (0.61 on average) were 25% off, and 100% had the right sign. So rev-vdW-DF2 missed our pass mark (0.2 eV and 25%, with differences under 50% off and 85% right in sign). Trends between faces are barely tested. No measured case had a halogen, a precursor or a large ligand, or was on Mo or a compound.", "That check is of clean faces. Among spectators only two values were checked, water's binding among O on Ru and CO's barrier to burning among O on Rh (with 0.44 of a layer, against the measured 0.5), and the mean absolute error was 0.18 eV (20% of the mean size) in rev-vdW-DF2, 0.33 (37%) in r²SCAN+rVV10, 0.18 (21%) in optB88-vdW and 0.27 (30%) in RPBE. These are too few for a pass.", "A lower arrangement may exist. A fragment that is no step's reactant has seldom had such a start.", "Of 161 random states and tops on covered faces, a search twice as long from another seed found one lower by over 0.1 eV for 29 (18%), by 1.12 eV at most, and only a higher one for 25. It found one for 1 of the 2 that had none.", "In 14 random cases with no spin in the narrower cells, VASP's r²SCAN+rVV10 gave the saddles' heights over their two ends within 0.008 eV of this program's on average (1.0% of their mean size), and 0.04 eV at worst."], "search": "The learned potential PET-MAD relaxed 124 starts, and then 64 changes to the lowest. Some were set aside, as it bonded to a spectator (20 starts); one of the slab's atoms left its site (2 starts); a spectator rose out of contact with the slab (2 starts). Another learned potential relaxed the lowest again. DFT relaxed 5 of the proposed structures.", "reaction": "CH3(g) → CH3*", "its_energy_eV": {"covered": {"r²SCAN+rVV10": -1.08, "optB88-vdW": -1.2, "RPBE": -0.49, "signs": "agree"}, "clean": {"rev-vdW-DF2": -2.13, "r²SCAN+rVV10": -1.94, "optB88-vdW": -2.14, "RPBE": -1.8}}, "rise_from_the_clean_face_eV": {"r²SCAN+rVV10": 0.85, "optB88-vdW": 0.94, "RPBE": 1.31, "signs": "agree"}, "in_rev-vdW-DF2": {"bonded": "C to 2 Al", "bonded_on_the_clean_face": "C to 1 Al", "bonds_to_the_slab_Å": {"C1–Al(s)": [2.17, 2.21]}, "own_bonds_Å": {"C1–H2": 1.1, "C1–H3": 1.11, "C1–H4": 1.11}, "bader_charge_e": -0.8, "bader_charges_e": {"C1": -0.92, "H2": 0.05, "H3": 0.04, "H4": 0.03}, "work_function_eV": {"the_layer_alone": 4.94, "with_it": 4.98}, "wavenumbers_cm-1": "148 252 312 382 517 625 1217 1348 1386 2872 2940 3031", "to_the_nearest_spectators_Å": ["H2–Cl(l) 2.52", "C1–Cl(l) 3.03", "H4–Cl(l) 3.18"], "structure_Å": "C1 0.00 0.00 0.92; H2 -0.09 1.07 0.68; H3 0.92 -0.17 1.51; H4 -0.81 -0.16 1.66; Al(s) -1.20 -1.69 0.15; Al(s) 0.92 -0.56 -0.96; Cl(l) -0.47 3.54 1.01; Cl(l) -0.27 -2.82 2.01; Cl(l) -3.23 -2.21 1.45"}, "notes_on_the_results": {"doubts": ["CH3*, with the layer, moves an atom of the slab by about 1.79 Å, so it doesn't simply lie on the face as that was cut."]}, "run_times": ["a search for a fragment's layers with the learned potential PET-MAD (108 atoms): 2,797 s on 16 vCPUs (AMD EPYC).", "anneals by molecular dynamics, and relaxations with a learned potential, and not DFT (96 atoms): 98 s on one shared H100.", "relaxations with a learned potential, and not DFT, 2 runs (96 to 100 atoms): 2 s each on one shared H100.", "rev-vdW-DF2 relaxation of a slab in our DFT code, 10 runs (96 to 100 atoms): 89 to 396 s each on 16 vCPUs (AMD EPYC, Intel Xeon).", "rev-vdW-DF2 single point on a slab in our DFT code, with a search for lower electronic states, 5 runs (96 to 100 atoms): 71 to 478 s each on 16 vCPUs (AMD EPYC, Intel Xeon).", "a search for a fragment's poses with the learned potential PET-MAD (88 atoms): 122 s on 16 vCPUs (Intel Xeon).", "a search for a fragment's poses among spectators with the learned potential PET-MAD (100 atoms): 985 s on 16 vCPUs (Intel Xeon).", "r²SCAN+rVV10 single point on a slab in our DFT code, with a search for lower electronic states, 3 runs (96 to 100 atoms): 134 to 221 s each on 16 vCPUs (AMD EPYC, Intel Xeon).", "optB88-vdW single point on a slab in our DFT code, with a search for lower electronic states, 3 runs (96 to 100 atoms): 60 to 130 s each on 16 vCPUs (AMD EPYC, Intel Xeon).", "RPBE single point on a slab in our DFT code, with a search for lower electronic states, 3 runs (96 to 100 atoms): 45 to 82 s each on 16 vCPUs (AMD EPYC, Intel Xeon).", "rev-vdW-DF2 force constants of an adsorbate by finite differences in our DFT code (100 atoms): 718 s on 16 vCPUs (Intel Xeon)."]}